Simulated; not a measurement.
{"formula": "Rb2AuCl", "space_group": "Cmcm", "property": "spin–orbit splittings at the band edges", "method": {"name": "r²SCAN with spin–orbit coupling", "program": "dft", "known_error": "In our tests on 11 semiconductors with no atom heavier than tellurium, r²SCAN's split-off energies were typically 5% under the measured ones (in Carrier and Wei, arXiv:cond-mat/0403409), while its gaps are usually too narrow, and its spin splittings have had only one test against measurement (Sakano et al., arXiv:1205.3005)."}, "notes": ["The bands, and so the gap, were made self-consistent with spin–orbit coupling, with no atom moved.", "The crystal has an inversion, which with time reversal keeps every level twofold, so no band's spins are split.", "Coordinates of k are in the reciprocal axes of the conventional cell."], "caution": "The crystal's structure or ground state is in some doubt; see the notes after the results.", "structure": {"cell": {"a": 4.68, "b": 25.673, "c": 4.7}, "sites": [["Rb", "4c", 0, 0.0663, 0.25], ["Rb", "4c", 0, 0.3168, 0.25], ["Au", "4c", 0, 0.4661, 0.25], ["Cl", "4c", 0, 0.1903, 0.25]], "relaxed_in": "r²SCAN+rVV10", "starting_structure": "a calculated one from the Alexandria database"}, "values": {"r²SCAN_gap_without_the_coupling_eV": 0.65, "r²SCAN_gap_with_the_coupling_eV": 0.68, "valence_top_at": "near k = (0.5, 0.17, 0)", "conduction_bottom_at": "near k = (0.5, 0.17, 0)", "valence_spin_splitting_meV": 0, "valence_spin_splitting_coefficient_α_eV_Å": 0, "conduction_spin_splitting_meV": 0, "conduction_spin_splitting_coefficient_α_eV_Å": 0}, "ground_state": {"method": "r²SCAN+rVV10", "program": "dft", "energy_above_hull_meV_per_atom": 17, "magnetic_order": "none"}, "notes_on_the_results": {"notes": ["Without the coupling, neither edge is a threefold level that lies clear of the other bands, so no split-off energy is given.", "The remaining notes are on the crystal's structure and ground state.", "In our tests on compounds of Rh, Ir, Pd, Pt or Au with oxygen or a halogen, so narrow a gap in r²SCAN+rVV10 was typically 45 to 65% narrower than HSE06's, which may itself be too wide."]}, "run_times": {"this_property": ["r²SCAN single point, 2 runs (8 atoms): 9 s (30 k-points) and 17 s (160 k-points) on 4 vCPUs (Intel Xeon).", "r²SCAN single point with band energies (8 atoms, 80 k-points, bands at 96 k-points): 11 s on 16 vCPUs (Intel Xeon).", "r²SCAN single point with band energies (8 atoms, 80 k-points, bands at 8 k-points): 13 s on 4 vCPUs (Intel Xeon).", "r²SCAN+SOC single point with band energies (8 atoms, 60 k-points, with a search for the band edges over many further k-points): 16 s on 16 vCPUs (Intel Xeon).", "Together these used 9.8 vCPU-minutes."]}}